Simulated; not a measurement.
{"material": "Fddd TiSi₂(001) on P6₃/mmc Hf(0001)", "family": "joints between two conductors", "design": {"substrate": "Hf", "film": "TiSi2", "fit": 1}, "method": "One abrupt interface between two stoichiometric slabs in vacuum, at 0 K, with the film strained to the substrate. Indices are on the axes of each space group's standard setting. Each crystal was relaxed beforehand in r²SCAN+rVV10 in VASP. The learned potential PET-MAD ranked its faces and endings, and with D3 chose the arrangement, and but for magnetic metals and some other magnets set the film's thinning and inner displacements and each slab's far face, which DFT holds as they are. r²SCAN+rVV10 in our DFT code (PAW, 480 eV, dipole correction) relaxed up to 6 Å on each side of the interface, and the same atoms of each slab alone, for up to three pairs of endings. The values are those of the pair with the highest work of separation less the cost of its two cuts, which is the potential's less what the bare slabs gain in DFT.", "check_against_measurements": {"summary": "The works were compared with published values for 30 pairs. The 6 pairs of solid elements, whose values rest on estimated surface energies, were 0.27 J/m² off (root mean square), but the 24 of a metal on a carbide, nitride or boride, mostly measured as liquid drops and then raised by 28% (the median by which the solid metals' calculated surface energies exceed their liquids' measured surface tensions), were 1.3 J/m² too high on average, and their differences hardly beat predicting none (1.15 against 1.26 J/m²). The work functions of 41 faces, nearly all of elements, were 0.31 eV off, and 0.11 eV too low on average. Works between other compounds, and the distance, are unchecked. About a fifth of the library was added after this comparison: most of its magnets, ordered alloys and semimetals, every crystal of over 24 atoms, and those with Pr, Nd or a noble gas.", "properties": {"work of separation": {"bar": "missed, with an error in a change of 1.18 J/m², against a bar of 0.45 and 1.44 for predicting no change", "least_change_taken_as_resolved": "1.45 J/m²"}, "contact potential": {"bar": "missed, with an error in a change of 0.41 eV, against a bar of 0.30 and 0.82 for predicting no change", "least_change_taken_as_resolved": "0.45 eV"}}}, "warnings": ["Nothing tests how far the two crystals would react in time, or whether this interface could be grown. Other faces, endings or oxygen contents can give very different values."], "substrate": {"formula": "Hf", "space_group": "P6_3/mmc", "lattice_lengths_A": [3.183, 3.183, 5.022], "face": "(0001)", "cells_in_the_ending": 1, "outer_planes_before_relaxing": "Hf, Hf at 2.5 Å", "bare_work_function_eV": 4.62}, "film": {"formula": "TiSi2", "space_group": "Fddd", "lattice_lengths_A": [4.777, 8.226, 8.508], "face": "(001)", "cells_in_the_ending": 1, "outer_planes_before_relaxing": "TiSi₂, TiSi₂ at 2.1 Å", "on_the_relaxed_bare_face": "each element's outermost atom lies at a depth of 0.0 Å for Ti and 0.0 Å for Si", "note": "The lattice lengths are the unstrained crystal's, and the bare levels the strained film's.", "bare_work_function_eV": 3.64}, "fit": "4 cells of TiSi₂(001) on 9 of Hf(0001), with [1-10] along [11-20], in 79.0 Å² and 117 atoms; the film is strained by +0.5% and −0.1% in the plane and +0.2% along its normal", "values": {"work_of_separation_J_per_m2": 4.03, "shortest_distance_across_A": 2.54, "contact_potential_eV": -0.98}, "standard_errors": {}, "definitions": {"work_of_separation_J_per_m2": "The energy to part the interface into two relaxed slabs, with the film still strained.", "shortest_distance_across_A": "The shortest distance between an atom of the substrate and one of the film.", "contact_potential_eV": "The film's work function less the substrate's, on the bare faces that join."}, "search": ["the learned potential PET-MAD, with D3's dispersion, relaxed 32 placings, and has a work of separation of 4.22 J/m² for this one", "Hf ends, before relaxing and in one cell of its face, in Hf, Hf at 2.5 Å", "TiSi₂ ends, before relaxing and in one cell of its face, in TiSi₂, TiSi₂ at 2.1 Å"], "other_endings": [], "bonding": "shortest distance across 2.54 Å (Si–Hf, the film's atom first); contacts within 1.17 times their covalent radii and 0.7 Å of both atoms' shortest: Si–Hf 22.8 per nm² at 2.54–3.25 Å, Ti–Hf 8.9 per nm² at 2.71–3.05 Å", "structure": {"cell_A": [[9.548, 0.0, 0.0], [-4.774, 8.269, 0.0], [0.0, 0.0, 38.4]], "symbols": "Hf Hf Hf Hf Hf Hf Hf Hf Hf Hf Hf Hf Hf Hf Hf Hf Hf Hf Hf Hf Hf Hf Hf Hf Hf Hf Hf Hf Hf Hf Hf Hf Hf Hf Hf Hf Hf Hf Hf Hf Hf Hf Hf Hf Hf Ti Si Si Ti Si Si Ti Si Si Ti Si Si Ti Si Si Ti Si Si Ti Si Si Ti Si Si Ti Si Si Ti Si Si Ti Si Si Ti Si Si Ti Si Si Ti Si Si Ti Si Si Ti Si Si Ti Si Si Ti Si Si Ti Si Si Ti Si Si Ti Si Si Ti Si Si Ti Si Si Ti Si Si", "substrate_atoms": 45, "positions_from_the_learned_potential_A": [[1.59, 0.92, 7.68], [-0.0, 1.84, 10.1], [1.59, 0.92, 12.66], [0.03, 1.82, 15.2], [1.67, 0.98, 17.99], [-0.0, 3.67, 7.68], [-1.59, 4.59, 10.1], [-0.0, 3.68, 12.66], [-1.61, 4.58, 15.23], [-0.01, 3.7, 17.7], [-1.59, 6.43, 7.68], [-3.18, 7.35, 10.1], [-1.59, 6.43, 12.66], [-3.18, 7.39, 15.2], [-1.58, 6.41, 17.73], [4.77, 0.92, 7.68], [3.18, 1.84, 10.1], [4.77, 0.92, 12.66], [3.17, 1.83, 15.19], [4.78, 0.88, 17.65], [3.18, 3.67, 7.68], [1.59, 4.59, 10.1], [3.18, 3.68, 12.66], [1.58, 4.55, 15.11], [3.16, 3.71, 17.65], [1.59, 6.43, 7.68], [-0.0, 7.35, 10.1], [1.59, 6.43, 12.66], [-0.04, 7.36, 15.11], [1.58, 6.43, 17.34], [7.95, 0.92, 7.68], [6.36, 1.84, 10.1], [7.96, 0.92, 12.66], [6.38, 1.84, 15.22], [7.97, 0.88, 17.7], [6.36, 3.67, 7.68], [4.77, 4.59, 10.1], [6.37, 3.68, 12.66], [4.8, 4.59, 15.22], [6.29, 3.62, 17.95], [4.77, 6.43, 7.68], [3.18, 7.35, 10.1], [4.77, 6.43, 12.66], [3.22, 7.36, 15.12], [4.76, 6.45, 17.72], [0.4, 0.21, 30.72], [0.51, 3.01, 30.7], [2.68, 1.54, 30.7], [-0.79, 2.28, 28.62], [1.58, 3.68, 28.6], [1.61, 0.87, 28.59], [1.6, 2.28, 26.49], [4.02, 0.89, 26.49], [-0.83, 3.67, 26.49], [2.79, 0.21, 24.42], [0.38, 1.63, 24.4], [2.81, 3.0, 24.39], [0.31, 0.18, 22.38], [0.44, 2.95, 22.27], [2.81, 1.62, 22.39], [3.98, 2.29, 20.21], [1.56, 3.46, 19.92], [1.59, 0.93, 20.52], [5.18, 0.21, 30.72], [5.28, 3.01, 30.7], [7.46, 1.54, 30.7], [3.98, 2.28, 28.62], [6.35, 3.68, 28.6], [6.38, 0.87, 28.59], [6.37, 2.28, 26.49], [8.79, 0.89, 26.49], [3.95, 3.67, 26.49], [7.57, 0.19, 24.36], [5.14, 1.57, 24.39], [7.58, 2.93, 24.4], [5.16, 0.23, 22.16], [5.16, 2.94, 22.38], [7.51, 1.62, 22.26], [-0.8, 2.29, 20.2], [6.35, 3.65, 20.5], [6.4, 1.08, 19.93], [-1.98, 4.35, 30.72], [-1.88, 7.15, 30.7], [0.3, 5.67, 30.7], [-3.18, 6.41, 28.62], [-0.81, 7.81, 28.6], [-0.78, 5.01, 28.59], [-0.79, 6.41, 26.49], [1.63, 5.02, 26.49], [-3.22, 7.8, 26.49], [0.39, 4.37, 24.36], [-2.02, 5.77, 24.41], [0.46, 7.08, 24.32], [-1.91, 4.38, 22.37], [-1.94, 7.09, 22.3], [0.37, 5.76, 22.14], [1.59, 6.41, 19.98], [-1.03, 7.91, 19.94], [-0.97, 4.93, 19.98], [2.79, 4.35, 30.72], [2.89, 7.15, 30.7], [5.07, 5.67, 30.7], [1.59, 6.41, 28.62], [3.97, 7.81, 28.6], [4.0, 5.01, 28.59], [3.98, 6.41, 26.49], [6.41, 5.02, 26.49], [1.56, 7.8, 26.49], [5.17, 4.35, 24.42], [2.73, 5.75, 24.33], [5.21, 7.06, 24.42], [2.79, 4.33, 22.15], [2.81, 7.07, 22.13], [5.12, 5.74, 22.3], [-3.18, 6.42, 20.23], [4.16, 7.91, 19.98], [4.19, 4.96, 19.94]], "relaxed_positions_A": [[1.59, 0.92, 7.68], [-0.0, 1.84, 10.1], [1.59, 0.92, 12.66], [0.04, 1.82, 15.18], [1.68, 0.98, 17.95], [-0.0, 3.67, 7.68], [-1.59, 4.59, 10.1], [0.0, 3.68, 12.66], [-1.62, 4.59, 15.2], [0.01, 3.73, 17.67], [-1.59, 6.43, 7.68], [-3.18, 7.35, 10.1], [-1.59, 6.43, 12.66], [-3.18, 7.4, 15.19], [-1.54, 6.41, 17.7], [4.77, 0.92, 7.68], [3.18, 1.84, 10.1], [4.77, 0.92, 12.66], [3.15, 1.83, 15.19], [4.79, 0.86, 17.63], [3.18, 3.67, 7.68], [1.59, 4.59, 10.1], [3.18, 3.68, 12.66], [1.59, 4.56, 15.09], [3.15, 3.73, 17.64], [1.59, 6.43, 7.68], [-0.0, 7.35, 10.1], [1.59, 6.43, 12.66], [-0.04, 7.36, 15.1], [1.58, 6.43, 17.34], [7.95, 0.92, 7.68], [6.36, 1.84, 10.1], [7.96, 0.92, 12.66], [6.37, 1.85, 15.2], [7.95, 0.85, 17.67], [6.36, 3.67, 7.68], [4.77, 4.59, 10.1], [6.37, 3.68, 12.66], [4.8, 4.59, 15.2], [6.32, 3.63, 17.9], [4.77, 6.43, 7.68], [3.18, 7.35, 10.1], [4.77, 6.43, 12.66], [3.21, 7.36, 15.1], [4.73, 6.44, 17.7], [0.39, 0.22, 30.75], [0.5, 3.02, 30.73], [2.68, 1.55, 30.73], [-0.8, 2.28, 28.65], [1.57, 3.69, 28.63], [1.6, 0.88, 28.62], [1.59, 2.28, 26.52], [4.01, 0.9, 26.52], [-0.84, 3.67, 26.52], [2.78, 0.22, 24.43], [0.37, 1.63, 24.41], [2.81, 3.0, 24.4], [0.32, 0.19, 22.37], [0.43, 2.96, 22.26], [2.8, 1.62, 22.37], [3.98, 2.29, 20.2], [1.55, 3.46, 19.9], [1.59, 0.92, 20.49], [5.17, 0.22, 30.75], [5.27, 3.02, 30.73], [7.45, 1.55, 30.73], [3.97, 2.28, 28.65], [6.34, 3.69, 28.63], [6.37, 0.88, 28.62], [6.36, 2.28, 26.52], [8.78, 0.9, 26.52], [3.94, 3.67, 26.52], [7.57, 0.19, 24.38], [5.14, 1.57, 24.4], [7.58, 2.94, 24.41], [5.16, 0.22, 22.15], [5.15, 2.96, 22.36], [7.5, 1.61, 22.25], [-0.8, 2.28, 20.17], [6.34, 3.65, 20.46], [6.4, 1.1, 19.9], [-1.99, 4.35, 30.75], [-1.89, 7.15, 30.73], [0.29, 5.68, 30.73], [-3.19, 6.42, 28.65], [-0.82, 7.82, 28.63], [-0.79, 5.02, 28.62], [-0.8, 6.42, 26.52], [1.62, 5.03, 26.52], [-3.23, 7.81, 26.52], [0.38, 4.38, 24.38], [-2.03, 5.77, 24.43], [0.45, 7.08, 24.33], [-1.94, 4.38, 22.36], [-1.95, 7.1, 22.29], [0.35, 5.74, 22.14], [1.58, 6.42, 20.04], [-1.0, 7.89, 19.91], [-1.0, 4.91, 19.94], [2.78, 4.35, 30.75], [2.88, 7.15, 30.73], [5.06, 5.68, 30.73], [1.58, 6.42, 28.65], [3.96, 7.82, 28.63], [3.99, 5.02, 28.62], [3.97, 6.42, 26.52], [6.4, 5.03, 26.52], [1.55, 7.81, 26.52], [5.16, 4.35, 24.43], [2.72, 5.76, 24.34], [5.21, 7.06, 24.43], [2.78, 4.35, 22.15], [2.82, 7.09, 22.14], [5.12, 5.73, 22.29], [-3.19, 6.42, 20.2], [4.14, 7.9, 19.96], [4.16, 4.97, 19.92]], "largest_force_eV_per_A": 0.037}, "run_times": ["structure search with the learned potential PET-MAD and D3 (117 atoms): 196 s on 16 vCPUs (AMD EPYC).", "r²SCAN+rVV10 relaxation of a slab in our DFT code, 3 runs (45 to 117 atoms): 65 to 187 s each on 16 vCPUs (AMD EPYC).", "r²SCAN+rVV10 single point of a slab in our DFT code, 3 runs (45 to 117 atoms): 68 to 258 s each on 16 vCPUs (AMD EPYC)."]}